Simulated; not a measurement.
{"series": "Responses to fields and strains: Hf0.5Zr0.5O2 with n Si on cation sites and 2 uncompensated anion vacancies, in a cell of 32 formula units, stress-free", "what_changes": "the number n", "about": "These values are gathered from the members' own records, and the series may have further members that aren't given here. A pair of members is compared in the methods that have both. The methods disagree on it if two put it in opposite orders, each by more than any stated margin, and it's otherwise too close to tell if one is within that margin. Signs are counted likewise. A percentage is null where the mean size is within the margin. Agreement between methods doesn't show that they're right.", "quantities": [{"quantity": "the polar phase's mean static permittivity", "methods_and_checks": ["DFT, for one domain at 0 K, from structures that the learned potential PET-MAD proposed. Each functional has its own relaxations. Against measurements, the static permittivity of stress-free cells in r²SCAN+rVV10 had errors of −31 to +145% (8 values) in HfO2 and its alloys and −11 to +27% (6 values) in ZrO2 and its alloys."], "members": [{"member": "n = 0 (Hf16Zr16O62)", "r²SCAN+rVV10": 22.9, "r²SCAN": 23.5, "PBEsol": 24.2, "LDA": 22.8, "HSE06": 22.6}, {"member": "n = 1 (Zr16Hf15SiO62)", "r²SCAN+rVV10": 23.5, "r²SCAN": 24.2, "PBEsol": 25.1, "LDA": 24.1, "HSE06": 23.3}, {"member": "n = 2 (Hf15Zr15Si2O62)", "note": "In r²SCAN+rVV10, r²SCAN, PBEsol and HSE06 the polar cell lies 25 to 29% of the way from the pure phase to the tetragonal phase, so its piezoelectric constants can be far from an undistorted one's.", "r²SCAN+rVV10": 26.2, "r²SCAN": 27.2, "PBEsol": 27.9, "LDA": 26.5, "HSE06": 26.5}], "agreement": {"margin": 0.3, "all methods": {"on_each_member's_sign": {"agree": 3, "disagree": 0}, "on_each_pair's_order": {"agree": 3, "disagree": 0}}, "r²SCAN against r²SCAN+rVV10": {"on_each_member's_sign": {"agree": 3, "disagree": 0}, "on_each_pair's_order": {"agree": 3, "disagree": 0}, "mean_difference": 0.767, "mean_absolute_difference_as_percent_of_the_mean_size": 3.2, "mean_absolute_difference_in_changes_between_members_as_percent_of_their_mean_size": 12.1}, "PBEsol against r²SCAN+rVV10": {"on_each_member's_sign": {"agree": 3, "disagree": 0}, "on_each_pair's_order": {"agree": 3, "disagree": 0}, "mean_difference": 1.53, "mean_absolute_difference_as_percent_of_the_mean_size": 6.3, "mean_absolute_difference_in_changes_between_members_as_percent_of_their_mean_size": 12.1}, "LDA against r²SCAN+rVV10": {"on_each_member's_sign": {"agree": 3, "disagree": 0}, "on_each_pair's_order": {"agree": 3, "disagree": 0}, "mean_difference": 0.267, "mean_absolute_difference_as_percent_of_the_mean_size": 1.4, "mean_absolute_difference_in_changes_between_members_as_percent_of_their_mean_size": 21.2}, "HSE06 against r²SCAN+rVV10": {"on_each_member's_sign": {"agree": 3, "disagree": 0}, "on_each_pair's_order": {"agree": 3, "disagree": 0}, "mean_difference": -0.0667, "mean_absolute_difference_as_percent_of_the_mean_size": 1.1, "mean_absolute_difference_in_changes_between_members_as_percent_of_their_mean_size": 18.2}}}, {"quantity": "the polar phase's e33, in C/m²", "methods_and_checks": ["DFT, for one domain at 0 K, from structures that the learned potential PET-MAD proposed. Each functional has its own relaxations. Signs are for an axis along the polarisation, as counted from the fluorite structure. This quantity wasn't checked against measurements in HfO2 or ZrO2."], "members": [{"member": "n = 0 (Hf16Zr16O62)", "r²SCAN+rVV10": -1.84, "r²SCAN": -1.66, "PBEsol": -1.75, "LDA": -1.97, "HSE06": -1.6}, {"member": "n = 1 (Zr16Hf15SiO62)", "r²SCAN+rVV10": -1.27, "r²SCAN": -1.14, "PBEsol": -1.21, "LDA": -1.39, "HSE06": -1.13}, {"member": "n = 2 (Hf15Zr15Si2O62)", "note": "In r²SCAN+rVV10, r²SCAN, PBEsol and HSE06 the polar cell lies 25 to 29% of the way from the pure phase to the tetragonal phase, so its piezoelectric constants can be far from an undistorted one's.", "r²SCAN+rVV10": -1.47, "r²SCAN": -1.7, "PBEsol": -1.39, "LDA": -1.25, "HSE06": -2.04}], "agreement": {"margin": 0.015, "all methods": {"on_each_member's_sign": {"agree": 3, "disagree": 0}, "on_each_pair's_order": {"agree": 1, "disagree": 2}}, "r²SCAN against r²SCAN+rVV10": {"on_each_member's_sign": {"agree": 3, "disagree": 0}, "on_each_pair's_order": {"agree": 2, "disagree": 1}, "mean_difference": 0.0267, "mean_absolute_difference_as_percent_of_the_mean_size": 11.8, "mean_absolute_difference_in_changes_between_members_as_percent_of_their_mean_size": 71.9}, "PBEsol against r²SCAN+rVV10": {"on_each_member's_sign": {"agree": 3, "disagree": 0}, "on_each_pair's_order": {"agree": 3, "disagree": 0}, "mean_difference": 0.0767, "mean_absolute_difference_as_percent_of_the_mean_size": 5.0, "mean_absolute_difference_in_changes_between_members_as_percent_of_their_mean_size": 5.3}, "LDA against r²SCAN+rVV10": {"on_each_member's_sign": {"agree": 3, "disagree": 0}, "on_each_pair's_order": {"agree": 2, "disagree": 1}, "mean_difference": -0.01, "mean_absolute_difference_as_percent_of_the_mean_size": 10.3, "mean_absolute_difference_in_changes_between_members_as_percent_of_their_mean_size": 61.4}, "HSE06 against r²SCAN+rVV10": {"on_each_member's_sign": {"agree": 3, "disagree": 0}, "on_each_pair's_order": {"agree": 2, "disagree": 1}, "mean_difference": -0.0633, "mean_absolute_difference_as_percent_of_the_mean_size": 20.7, "mean_absolute_difference_in_changes_between_members_as_percent_of_their_mean_size": 142.1}}}, {"quantity": "the polar phase's d33 with its plane clamped, in pm/V", "methods_and_checks": ["DFT, for one domain at 0 K, from structures that the learned potential PET-MAD proposed. Each functional has its own relaxations. Signs are for an axis along the polarisation, as counted from the fluorite structure. This quantity wasn't checked against measurements in HfO2 or ZrO2."], "members": [{"member": "n = 0 (Hf16Zr16O62)", "r²SCAN+rVV10": -5.22, "r²SCAN": -4.62, "PBEsol": -5.17, "LDA": -5.74, "HSE06": -4.29}, {"member": "n = 1 (Zr16Hf15SiO62)", "r²SCAN+rVV10": -3.46, "r²SCAN": -3.08, "PBEsol": -3.43, "LDA": -3.89, "HSE06": -2.98}, {"member": "n = 2 (Hf15Zr15Si2O62)", "note": "In r²SCAN+rVV10, r²SCAN, PBEsol and HSE06 the polar cell lies 25 to 29% of the way from the pure phase to the tetragonal phase, so its piezoelectric constants can be far from an undistorted one's. The polar phase's softest strain has a modulus of 37 GPa in r²SCAN+rVV10, 22 GPa in r²SCAN, 34 GPa in PBEsol, 46 GPa in LDA and 9 GPa in HSE06, so the constants d that involve it are uncertain.", "r²SCAN+rVV10": -4.92, "r²SCAN": -7.71, "PBEsol": -5.05, "LDA": -3.66, "HSE06": -17.94}], "agreement": {"margin": 0.05, "all methods": {"on_each_member's_sign": {"agree": 3, "disagree": 0}, "on_each_pair's_order": {"agree": 1, "disagree": 2}}, "r²SCAN against r²SCAN+rVV10": {"on_each_member's_sign": {"agree": 3, "disagree": 0}, "on_each_pair's_order": {"agree": 2, "disagree": 1}, "mean_difference": -0.603, "mean_absolute_difference_as_percent_of_the_mean_size": 27.7, "mean_absolute_difference_in_changes_between_members_as_percent_of_their_mean_size": 192.6}, "PBEsol against r²SCAN+rVV10": {"on_each_member's_sign": {"agree": 3, "disagree": 0}, "on_each_pair's_order": {"agree": 3, "disagree": 0}, "mean_difference": -0.0167, "mean_absolute_difference_as_percent_of_the_mean_size": 1.5, "mean_absolute_difference_in_changes_between_members_as_percent_of_their_mean_size": 10.2}, "LDA against r²SCAN+rVV10": {"on_each_member's_sign": {"agree": 3, "disagree": 0}, "on_each_pair's_order": {"agree": 2, "disagree": 1}, "mean_difference": 0.103, "mean_absolute_difference_as_percent_of_the_mean_size": 16.3, "mean_absolute_difference_in_changes_between_members_as_percent_of_their_mean_size": 101.1}, "HSE06 against r²SCAN+rVV10": {"on_each_member's_sign": {"agree": 3, "disagree": 0}, "on_each_pair's_order": {"agree": 2, "disagree": 1}, "mean_difference": -3.87, "mean_absolute_difference_as_percent_of_the_mean_size": 106.1, "mean_absolute_difference_in_changes_between_members_as_percent_of_their_mean_size": 792.6}}}, {"quantity": "the tetragonal phase's mean static permittivity", "methods_and_checks": ["DFT, for one domain at 0 K, from structures that the learned potential PET-MAD proposed. Each functional has its own relaxations. Against measurements, the static permittivity of stress-free cells in r²SCAN+rVV10 had errors of −31 to +145% (8 values) in HfO2 and its alloys and −11 to +27% (6 values) in ZrO2 and its alloys."], "members": [{"member": "n = 0 (Hf16Zr16O62)", "r²SCAN+rVV10": 59.6, "r²SCAN": 75.5, "PBEsol": 64.5, "LDA": 47.7, "HSE06": 61.3}, {"member": "n = 1 (Zr16Hf15SiO62)", "note": "In r²SCAN and HSE06 the tetragonal cell has distorted with the cell's own period, and only 52% of the Hf and Zr that could have eight bonds keep them. That can halve its permittivity. The other methods are in a less distorted form.", "r²SCAN+rVV10": 45.7, "r²SCAN": 34.7, "PBEsol": 47.5, "LDA": 38.1, "HSE06": 33.2}, {"member": "n = 2 (Hf15Zr15Si2O62)", "note": "In r²SCAN+rVV10, r²SCAN, PBEsol and HSE06 the tetragonal cell has distorted with the cell's own period, and only 44 to 58% of the Hf and Zr that could have eight bonds keep them. That can halve its permittivity. The other methods are in a less distorted form.", "r²SCAN+rVV10": 33.5, "r²SCAN": 32.1, "PBEsol": 36.0, "LDA": 35.4, "HSE06": 30.2}], "agreement": {"margin": 0.5, "all methods": {"on_each_member's_sign": {"agree": 3, "disagree": 0}, "on_each_pair's_order": {"agree": 3, "disagree": 0}}, "r²SCAN against r²SCAN+rVV10": {"on_each_member's_sign": {"agree": 3, "disagree": 0}, "on_each_pair's_order": {"agree": 3, "disagree": 0}, "mean_difference": 1.17, "mean_absolute_difference_as_percent_of_the_mean_size": 20.4, "mean_absolute_difference_in_changes_between_members_as_percent_of_their_mean_size": 103.1}, "PBEsol against r²SCAN+rVV10": {"on_each_member's_sign": {"agree": 3, "disagree": 0}, "on_each_pair's_order": {"agree": 3, "disagree": 0}, "mean_difference": 3.07, "mean_absolute_difference_as_percent_of_the_mean_size": 6.6, "mean_absolute_difference_in_changes_between_members_as_percent_of_their_mean_size": 11.9}, "LDA against r²SCAN+rVV10": {"on_each_member's_sign": {"agree": 3, "disagree": 0}, "on_each_pair's_order": {"agree": 3, "disagree": 0}, "mean_difference": -5.87, "mean_absolute_difference_as_percent_of_the_mean_size": 15.4, "mean_absolute_difference_in_changes_between_members_as_percent_of_their_mean_size": 52.9}, "HSE06 against r²SCAN+rVV10": {"on_each_member's_sign": {"agree": 3, "disagree": 0}, "on_each_pair's_order": {"agree": 3, "disagree": 0}, "mean_difference": -4.7, "mean_absolute_difference_as_percent_of_the_mean_size": 12.6, "mean_absolute_difference_in_changes_between_members_as_percent_of_their_mean_size": 54.4}}}, {"quantity": "the monoclinic phase's mean static permittivity", "methods_and_checks": ["DFT, for one domain at 0 K, from structures that the learned potential PET-MAD proposed. Each functional has its own relaxations. Against measurements, the static permittivity of stress-free cells in r²SCAN+rVV10 had errors of −31 to +145% (8 values) in HfO2 and its alloys and −11 to +27% (6 values) in ZrO2 and its alloys."], "members": [{"member": "n = 0 (Hf16Zr16O62)", "r²SCAN+rVV10": 18.8, "r²SCAN": 19.1, "PBEsol": 19.8, "LDA": 18.9, "HSE06": 18.3}, {"member": "n = 1 (Zr16Hf15SiO62)", "r²SCAN+rVV10": 19.5, "r²SCAN": 19.7, "PBEsol": 20.5, "LDA": 19.7, "HSE06": 18.8}, {"member": "n = 2 (Hf15Zr15Si2O62)", "r²SCAN+rVV10": 19.1, "r²SCAN": 19.5, "PBEsol": 20.0, "LDA": 19.3, "HSE06": 19.0}], "agreement": {"margin": 0.2, "all methods": {"on_each_member's_sign": {"agree": 3, "disagree": 0}, "on_each_pair's_order": {"agree": 1, "disagree": 0, "too_close_to_tell": 2}}, "r²SCAN against r²SCAN+rVV10": {"on_each_member's_sign": {"agree": 3, "disagree": 0}, "on_each_pair's_order": {"agree": 2, "disagree": 0, "too_close_to_tell": 1}, "mean_difference": 0.3, "mean_absolute_difference_as_percent_of_the_mean_size": 1.6, "mean_absolute_difference_in_changes_between_members_as_percent_of_their_mean_size": 28.6}, "PBEsol against r²SCAN+rVV10": {"on_each_member's_sign": {"agree": 3, "disagree": 0}, "on_each_pair's_order": {"agree": 2, "disagree": 0, "too_close_to_tell": 1}, "mean_difference": 0.967, "mean_absolute_difference_as_percent_of_the_mean_size": 5.1, "mean_absolute_difference_in_changes_between_members_as_percent_of_their_mean_size": 14.3}, "LDA against r²SCAN+rVV10": {"on_each_member's_sign": {"agree": 3, "disagree": 0}, "on_each_pair's_order": {"agree": 3, "disagree": 0}, "mean_difference": 0.167, "mean_absolute_difference_as_percent_of_the_mean_size": 0.9, "mean_absolute_difference_in_changes_between_members_as_percent_of_their_mean_size": 14.3}, "HSE06 against r²SCAN+rVV10": {"on_each_member's_sign": {"agree": 3, "disagree": 0}, "on_each_pair's_order": {"agree": 2, "disagree": 0, "too_close_to_tell": 1}, "mean_difference": -0.433, "mean_absolute_difference_as_percent_of_the_mean_size": 2.3, "mean_absolute_difference_in_changes_between_members_as_percent_of_their_mean_size": 85.7}}}]}